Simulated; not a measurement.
{"material": "amorphous Si₀.₅Ti₀.₅O₁.₂₂N₀.₅₂ on 4H-SiC", "family": "amorphous insulators on GaN and silicon carbide", "design": {"channel": "4H-SiC", "host": "Si", "guest": "Ti", "share": 0.5, "nitrogen": 0.3}, "what": "one periodic stack of amorphous Si₀.₅Ti₀.₅O₁.₂₂N₀.₅₂ and 4H-SiC(0001), with two interfaces", "formula": "Ti20C120H24N24O56Si140", "method": "Quenched from the melt with the learned potential PET-MAD, and partly relaxed in r²SCAN with the channel's inner planes held. The barriers use this stack's line-up, HSE06 edges for the channel, and dielectric-dependent PBE0 edges for the vibrating glass. The channel is two mirrored halves, whose backs are capped with hydrogen and face each other across a gap.", "check_against_measurements": {"summary": "Barriers for holes were compared with 18 photoemission values from three groups, mostly of simple oxides on GaN. A change of insulator within one group's values was 0.63 eV off, against 1.03 eV for predicting no change, but among the metal oxides alone it was hardly better than predicting no change. Barriers for electrons failed the same check (1.6 eV off, no better than no change), and oxynitrides, the interface's own dipole and the other properties are unchecked.", "properties": {"barrier for holes": {"bar": "missed, with an error in a change of 0.63 eV, where 0.5 was allowed and predicting no change gives 1.03", "least_change_taken_as_resolved": "0.65 eV"}}, "failed": {"barrier for electrons": "an error in a change of 1.63 eV, against a bar of 0.50 and 1.60 for predicting no change"}}, "known_limit": "Against 12 measured cases on GaN and SiC, ten of this method's conduction edges were within about 0.8 eV, as often high as low. MgO's was about 3 eV too low, and that of an oxide of Al and Ti 1.5 eV too high. So a change in the barrier for electrons between insulators was no better than predicting none.", "caveats": ["By our own rule, a cell is partly crystallised if its cations' strongest Bragg peak is over half a perfect crystal's. Glassy ones have 0.15 to 0.4 of it, and some lie between.", "The hybrid's gaps of these glasses can miss those of real films by about 2 eV either way. Silica's is 9.9 eV against a measured 8.9 (Afanas'ev and Stesmans, 2000), and MgO's barriers on GaN are 2.3 eV for holes and 0.1 for electrons, against a measured 1.2 and 2.8 (Supardan and colleagues, 2019)."], "against_photoemission": "This very pair wasn't compared. In the check's SiO₂ on 4H-SiC, the insulator's conduction edge over the channel's valence edge is 0.13 eV above one group's measured value, and the barrier for holes is 0.88 eV above one group's measured value. Nitrogen moves the valence edge, and this design may miss by another amount.", "quench_ps": 13.8, "partly_crystallised": false, "strongest_bragg_peak_of_the_cations": 0.309, "barriers_ev": {"electrons": -0.321, "holes": 1.758}, "r2scan_gap_at_one_k_point_ev": 1.096, "largest_force_left_ev_angstrom": 0.072, "structure_from_learned_potential": {"lattice_angstrom": [[9.228, 5.328, 0.0], [-9.228, 5.328, 0.0], [0.0, 0.0, 46.347]], "sites_fractional": [["Si", 0.9962, 0.4998, 0.5924], ["Si", 0.1572, 0.8327, 0.5929], ["Si", 0.0003, 0.0061, 0.5895], ["Si", 0.1598, 0.3346, 0.5908], ["Si", 0.328, 0.6677, 0.5904], ["Si", 0.3273, 0.1697, 0.5907], ["Si", 0.4941, 0.5039, 0.59], ["Si", 0.6669, 0.837, 0.5906], ["Si", 0.4934, 0.0029, 0.5912], ["Si", 0.6555, 0.3292, 0.5937], ["Si", 0.8281, 0.6694, 0.5908], ["Si", 0.8303, 0.1701, 0.5934], ["C", 0.1615, 0.6686, 0.5781], ["C", 0.3259, 0.0002, 0.578], ["C", 0.1651, 0.1711, 0.5762], ["C", 0.327, 0.5018, 0.577], ["C", 0.4981, 0.8362, 0.5785], ["C", 0.4959, 0.3356, 0.578], ["C", 0.6637, 0.6694, 0.5769], ["C", 0.8312, 0.0036, 0.5779], ["C", 0.6618, 0.1677, 0.5787], ["C", 0.8265, 0.499, 0.5801], ["C", 0.9954, 0.8347, 0.5776], ["C", 0.9951, 0.3353, 0.5772], ["Si", 0.1655, 0.6667, 0.5373], ["Si", 0.3317, 0.9998, 0.5372], ["Si", 0.1667, 0.1676, 0.5363], ["Si", 0.3317, 0.5001, 0.5367], ["Si", 0.4999, 0.8341, 0.5371], ["Si", 0.4995, 0.3334, 0.5371], ["Si", 0.6665, 0.6673, 0.5366], ["Si", 0.833, 0.0011, 0.5371], ["Si", 0.6661, 0.1672, 0.5376], ["Si", 0.8318, 0.499, 0.5379], ["Si", 0.9996, 0.8335, 0.5369], ["Si", 0.9991, 0.3336, 0.5371], ["C", 0.1667, 0.5, 0.5235], ["C", 0.3333, 0.8333, 0.5235], ["C", 0.1667, 1.0, 0.5235], ["C", 0.3333, 0.3333, 0.5235], ["C", 0.5, 0.6667, 0.5235], ["C", 0.5, 0.1667, 0.5235], ["C", 0.6667, 0.5, 0.5235], ["C", 0.8333, 0.8333, 0.5235], ["C", 0.6667, 1.0, 0.5235], ["C", 0.8333, 0.3333, 0.5235], ["C", 0.0, 0.6667, 0.5235], ["C", 0.0, 0.1667, 0.5235], ["Si", 0.1667, 0.5, 0.4826], ["Si", 0.3333, 0.8333, 0.4826], ["Si", 0.1667, 1.0, 0.4826], ["Si", 0.3333, 0.3333, 0.4826], ["Si", 0.5, 0.6667, 0.4826], ["Si", 0.5, 0.1667, 0.4826], ["Si", 0.6667, 0.5, 0.4826], ["Si", 0.8333, 0.8333, 0.4826], ["Si", 0.6667, 1.0, 0.4826], ["Si", 0.8333, 0.3333, 0.4826], ["Si", 0.0, 0.6667, 0.4826], ["Si", 0.0, 0.1667, 0.4826], ["C", 0.1667, 0.6667, 0.469], ["C", 0.3333, 0.0, 0.469], ["C", 0.1667, 0.1667, 0.469], ["C", 0.3333, 0.5, 0.469], ["C", 0.5, 0.8333, 0.469], ["C", 0.5, 0.3333, 0.469], ["C", 0.6667, 0.6667, 0.469], ["C", 0.8333, 0.0, 0.469], ["C", 0.6667, 0.1667, 0.469], ["C", 0.8333, 0.5, 0.469], ["C", 0.0, 0.8333, 0.469], ["C", 0.0, 0.3333, 0.469], ["Si", 0.1667, 0.6667, 0.4283], ["Si", 0.3333, 0.0, 0.4283], ["Si", 0.1667, 0.1667, 0.4283], ["Si", 0.3333, 0.5, 0.4283], ["Si", 0.5, 0.8333, 0.4283], ["Si", 0.5, 0.3333, 0.4283], ["Si", 0.6667, 0.6667, 0.4283], ["Si", 0.8333, 0.0, 0.4283], ["Si", 0.6667, 0.1667, 0.4283], ["Si", 0.8333, 0.5, 0.4283], ["Si", 0.0, 0.8333, 0.4283], ["Si", 0.0, 0.3333, 0.4283], ["C", 1.0, 0.5, 0.4148], ["C", 0.1667, 0.8333, 0.4148], ["C", 0.0, 0.0, 0.4148], ["C", 0.1667, 0.3333, 0.4148], ["C", 0.3333, 0.6667, 0.4148], ["C", 0.3333, 0.1667, 0.4148], ["C", 0.5, 0.5, 0.4148], ["C", 0.6667, 0.8333, 0.4148], ["C", 0.5, 1.0, 0.4148], ["C", 0.6667, 0.3333, 0.4148], ["C", 0.8333, 0.6667, 0.4148], ["C", 0.8333, 0.1667, 0.4148], ["Si", 1.0, 0.5, 0.374], ["Si", 0.1667, 0.8333, 0.374], ["Si", 0.0, 0.0, 0.374], ["Si", 0.1667, 0.3333, 0.374], ["Si", 0.3333, 0.6667, 0.374], ["Si", 0.3333, 0.1667, 0.374], ["Si", 0.5, 0.5, 0.374], ["Si", 0.6667, 0.8333, 0.374], ["Si", 0.5, 1.0, 0.374], ["Si", 0.6667, 0.3333, 0.374], ["Si", 0.8333, 0.6667, 0.374], ["Si", 0.8333, 0.1667, 0.374], ["C", 0.1667, 0.6667, 0.3604], ["C", 0.3333, 0.0, 0.3604], ["C", 0.1667, 0.1667, 0.3604], ["C", 0.3333, 0.5, 0.3604], ["C", 0.5, 0.8333, 0.3604], ["C", 0.5, 0.3333, 0.3604], ["C", 0.6667, 0.6667, 0.3604], ["C", 0.8333, 0.0, 0.3604], ["C", 0.6667, 0.1667, 0.3604], ["C", 0.8333, 0.5, 0.3604], ["C", 0.0, 0.8333, 0.3604], ["C", 0.0, 0.3333, 0.3604], ["H", 0.1667, 0.6667, 0.3373], ["H", 0.3333, 0.0, 0.3373], ["H", 0.1667, 0.1667, 0.3373], ["H", 0.3333, 0.5, 0.3373], ["H", 0.5, 0.8333, 0.3373], ["H", 0.5, 0.3333, 0.3373], ["H", 0.6667, 0.6667, 0.3373], ["H", 0.8333, 0.0, 0.3373], ["H", 0.6667, 0.1667, 0.3373], ["H", 0.8333, 0.5, 0.3373], ["H", 0.0, 0.8333, 0.3373], ["H", 0.0, 0.3333, 0.3373], ["Si", 0.0073, 0.5062, 0.0012], ["Si", 0.1745, 0.8373, 0.0001], ["Si", 0.0073, 0.0012, 0.9997], ["Si", 0.1717, 0.3363, 1.0], ["Si", 0.3355, 0.6691, 0.0016], ["Si", 0.3403, 0.176, 0.9997], ["Si", 0.5025, 0.5038, 0.0018], ["Si", 0.6705, 0.8352, 0.0027], ["Si", 0.5079, 0.0011, 0.9982], ["Si", 0.6736, 0.3456, 0.9992], ["Si", 0.8438, 0.6758, 0.9986], ["Si", 0.8415, 0.1687, 0.9976], ["C", 0.1713, 0.6713, 0.0154], ["C", 0.3419, 0.0071, 0.0121], ["C", 0.1703, 0.1693, 0.0135], ["C", 0.3357, 0.503, 0.0146], ["C", 0.5028, 0.8364, 0.0143], ["C", 0.5058, 0.3384, 0.0143], ["C", 0.6729, 0.6683, 0.0136], ["C", 0.8398, 0.0028, 0.0135], ["C", 0.6727, 0.1724, 0.0108], ["C", 0.8398, 0.507, 0.0133], ["C", 0.0069, 0.8369, 0.0137], ["C", 0.0047, 0.3364, 0.0127], ["Si", 0.1672, 0.6675, 0.055], ["Si", 0.3351, 0.0014, 0.0536], ["Si", 0.167, 0.1668, 0.0542], ["Si", 0.3332, 0.5003, 0.0548], ["Si", 0.5, 0.8342, 0.0547], ["Si", 0.5009, 0.3337, 0.0546], ["Si", 0.6681, 0.6666, 0.0544], ["Si", 0.8351, 0.0011, 0.0542], ["Si", 0.6676, 0.1677, 0.0532], ["Si", 0.8343, 0.5015, 0.0542], ["Si", 0.0008, 0.8335, 0.0543], ["Si", 0.0007, 0.3335, 0.0539], ["C", 0.1667, 0.5, 0.0678], ["C", 0.3333, 0.8333, 0.0678], ["C", 0.1667, 1.0, 0.0678], ["C", 0.3333, 0.3333, 0.0678], ["C", 0.5, 0.6667, 0.0678], ["C", 0.5, 0.1667, 0.0678], ["C", 0.6667, 0.5, 0.0678], ["C", 0.8333, 0.8333, 0.0678], ["C", 0.6667, 1.0, 0.0678], ["C", 0.8333, 0.3333, 0.0678], ["C", 0.0, 0.6667, 0.0678], ["C", 0.0, 0.1667, 0.0678], ["Si", 0.1667, 0.5, 0.1087], ["Si", 0.3333, 0.8333, 0.1087], ["Si", 0.1667, 1.0, 0.1087], ["Si", 0.3333, 0.3333, 0.1087], ["Si", 0.5, 0.6667, 0.1087], ["Si", 0.5, 0.1667, 0.1087], ["Si", 0.6667, 0.5, 0.1087], ["Si", 0.8333, 0.8333, 0.1087], ["Si", 0.6667, 1.0, 0.1087], ["Si", 0.8333, 0.3333, 0.1087], ["Si", 0.0, 0.6667, 0.1087], ["Si", 0.0, 0.1667, 0.1087], ["C", 0.1667, 0.6667, 0.1223], ["C", 0.3333, 0.0, 0.1223], ["C", 0.1667, 0.1667, 0.1223], ["C", 0.3333, 0.5, 0.1223], ["C", 0.5, 0.8333, 0.1223], ["C", 0.5, 0.3333, 0.1223], ["C", 0.6667, 0.6667, 0.1223], ["C", 0.8333, 0.0, 0.1223], ["C", 0.6667, 0.1667, 0.1223], ["C", 0.8333, 0.5, 0.1223], ["C", 0.0, 0.8333, 0.1223], ["C", 0.0, 0.3333, 0.1223], ["Si", 0.1667, 0.6667, 0.163], ["Si", 0.3333, 0.0, 0.163], ["Si", 0.1667, 0.1667, 0.163], ["Si", 0.3333, 0.5, 0.163], ["Si", 0.5, 0.8333, 0.163], ["Si", 0.5, 0.3333, 0.163], ["Si", 0.6667, 0.6667, 0.163], ["Si", 0.8333, 0.0, 0.163], ["Si", 0.6667, 0.1667, 0.163], ["Si", 0.8333, 0.5, 0.163], ["Si", 0.0, 0.8333, 0.163], ["Si", 0.0, 0.3333, 0.163], ["C", 1.0, 0.5, 0.1764], ["C", 0.1667, 0.8333, 0.1764], ["C", 0.0, 0.0, 0.1764], ["C", 0.1667, 0.3333, 0.1764], ["C", 0.3333, 0.6667, 0.1764], ["C", 0.3333, 0.1667, 0.1764], ["C", 0.5, 0.5, 0.1764], ["C", 0.6667, 0.8333, 0.1764], ["C", 0.5, 1.0, 0.1764], ["C", 0.6667, 0.3333, 0.1764], ["C", 0.8333, 0.6667, 0.1764], ["C", 0.8333, 0.1667, 0.1764], ["Si", 1.0, 0.5, 0.2173], ["Si", 0.1667, 0.8333, 0.2173], ["Si", 0.0, 0.0, 0.2173], ["Si", 0.1667, 0.3333, 0.2173], ["Si", 0.3333, 0.6667, 0.2173], ["Si", 0.3333, 0.1667, 0.2173], ["Si", 0.5, 0.5, 0.2173], ["Si", 0.6667, 0.8333, 0.2173], ["Si", 0.5, 1.0, 0.2173], ["Si", 0.6667, 0.3333, 0.2173], ["Si", 0.8333, 0.6667, 0.2173], ["Si", 0.8333, 0.1667, 0.2173], ["C", 0.1667, 0.6667, 0.2309], ["C", 0.3333, 0.0, 0.2309], ["C", 0.1667, 0.1667, 0.2309], ["C", 0.3333, 0.5, 0.2309], ["C", 0.5, 0.8333, 0.2309], ["C", 0.5, 0.3333, 0.2309], ["C", 0.6667, 0.6667, 0.2309], ["C", 0.8333, 0.0, 0.2309], ["C", 0.6667, 0.1667, 0.2309], ["C", 0.8333, 0.5, 0.2309], ["C", 0.0, 0.8333, 0.2309], ["C", 0.0, 0.3333, 0.2309], ["H", 0.1667, 0.6667, 0.254], ["H", 0.3333, 0.0, 0.254], ["H", 0.1667, 0.1667, 0.254], ["H", 0.3333, 0.5, 0.254], ["H", 0.5, 0.8333, 0.254], ["H", 0.5, 0.3333, 0.254], ["H", 0.6667, 0.6667, 0.254], ["H", 0.8333, 0.0, 0.254], ["H", 0.6667, 0.1667, 0.254], ["H", 0.8333, 0.5, 0.254], ["H", 0.0, 0.8333, 0.254], ["H", 0.0, 0.3333, 0.254], ["N", 0.1455, 0.8194, 0.6303], ["Ti", 0.4554, 0.1656, 0.6504], ["N", 0.788, 0.7793, 0.8341], ["O", 0.0117, 0.5417, 0.8706], ["O", 0.2707, 0.1378, 0.8066], ["O", 0.5452, 0.0997, 0.7595], ["O", 0.2439, 0.0854, 0.7449], ["O", 0.6152, 0.2995, 0.6288], ["N", 0.6234, 0.7135, 0.7763], ["O", 0.5067, 0.9863, 0.9618], ["O", 0.4079, 0.7521, 0.6785], ["N", 0.3115, 0.0309, 0.9102], ["N", 0.086, 0.8809, 0.7033], ["Si", 0.3422, 0.3488, 0.9505], ["O", 0.43, 0.826, 0.7763], ["Ti", 0.4428, 0.6549, 0.8528], ["O", 0.9813, 0.088, 0.7227], ["O", 0.6793, 0.8336, 0.6268], ["Si", 0.2842, 0.7335, 0.7016], ["O", 0.6387, 0.6631, 0.6686], ["N", 0.3651, 0.413, 0.9156], ["Ti", 0.2304, 0.3758, 0.8844], ["O", 0.4451, 0.6113, 0.7367], ["O", 0.4686, 0.002, 0.6267], ["Ti", 0.9839, 0.3295, 0.6465], ["Ti", 0.9044, 0.1824, 0.8084], ["Si", 0.1536, 0.1699, 0.6399], ["O", 0.0098, 0.3299, 0.8355], ["O", 0.6072, 0.9012, 0.7347], ["N", 0.9001, 0.0764, 0.8499], ["O", 0.5663, 0.4661, 0.7102], ["Si", 0.9338, 0.2379, 0.8651], ["Si", 0.6127, 0.1831, 0.7908], ["O", 0.5704, 0.303, 0.8015], ["Si", 0.268, 0.4969, 0.7347], ["O", 0.3605, 0.9916, 0.673], ["O", 0.3995, 0.2192, 0.6901], ["Ti", 0.8033, 0.8395, 0.7922], ["O", 0.3755, 0.6663, 0.8167], ["Si", 0.7675, 0.776, 0.6459], ["N", 0.3465, 0.1961, 0.9624], ["Ti", 0.1295, 0.1239, 0.8364], ["O", 0.5261, 0.5375, 0.8264], ["Si", 0.1701, 0.6472, 0.8845], ["O", 0.5179, 0.7216, 0.9182], ["O", 0.0097, 0.3057, 0.6872], ["Ti", 0.4222, 0.3224, 0.8168], ["Si", 0.524, 0.576, 0.9112], ["N", 0.5747, 0.8532, 0.8525], ["Ti", 0.5267, 0.89, 0.8123], ["O", 0.1342, 0.1534, 0.6748], ["Ti", 0.8896, 0.1223, 0.9264], ["O", 0.1683, 0.6455, 0.9191], ["O", 0.0179, 0.9841, 0.9644], ["Ti", 0.9448, 0.9006, 0.7252], ["O", 0.7851, 0.2447, 0.791], ["O", 0.8332, 0.4749, 0.9174], ["O", 0.7029, 0.0486, 0.9128], ["O", 0.1614, 0.7168, 0.6781], ["Si", 0.1738, 0.67, 0.9529], ["O", 0.0277, 0.5299, 0.9662], ["O", 0.7939, 0.2594, 0.8713], ["O", 0.0217, 0.023, 0.6245], ["Ti", 0.2797, 0.0118, 0.7106], ["Si", 0.6741, 0.6111, 0.8472], ["N", 0.1485, 0.3176, 0.6278], ["Si", 0.7014, 0.6131, 0.6974], ["O", 0.9007, 0.8656, 0.6676], ["O", 0.9381, 0.8694, 0.7643], ["N", 0.8365, 0.181, 0.6297], ["O", 0.6545, 0.557, 0.9222], ["O", 0.3337, 0.679, 0.6262], ["Si", 0.0834, 0.2216, 0.7011], ["N", 0.2771, 0.5762, 0.8749], ["O", 0.3154, 0.6648, 0.9663], ["Ti", 0.308, 0.8295, 0.6469], ["O", 0.5743, 0.6094, 0.8758], ["Si", 0.1663, 0.9235, 0.8901], ["O", 0.2309, 0.5001, 0.7684], ["N", 0.279, 0.298, 0.8501], ["N", 0.312, 0.1712, 0.6288], ["O", 0.841, 0.6054, 0.6855], ["Ti", 0.437, 0.6058, 0.6541], ["Si", 0.7594, 0.5245, 0.9422], ["Ti", 0.6127, 0.8964, 0.9369], ["O", 0.2001, 0.576, 0.7169], ["N", 0.7429, 0.75, 0.7207], ["Si", 0.6119, 0.7522, 0.7405], ["O", 0.6845, 0.3872, 0.9645], ["Si", 0.4815, 0.9323, 0.7482], ["O", 0.8253, 0.6862, 0.6265], ["Ti", 0.2072, 0.1942, 0.7703], ["O", 0.7316, 0.5037, 0.855], ["N", 0.3553, 0.4578, 0.6762], ["Ti", 0.8275, 0.4402, 0.8793], ["Ti", 0.3427, 0.0229, 0.9463], ["O", 0.8303, 0.914, 0.9257], ["O", 0.1935, 0.3359, 0.9647], ["N", 0.7337, 0.9692, 0.8055], ["Ti", 0.4148, 0.5853, 0.7853], ["O", 0.2018, 0.8052, 0.8744], ["N", 0.8549, 0.6882, 0.9604], ["Ti", 0.0093, 0.762, 0.6686], ["O", 0.5279, 0.0562, 0.8155], ["O", 0.0228, 0.8455, 0.9125], ["Si", 0.751, 0.9174, 0.8421], ["O", 0.371, 0.383, 0.7837], ["O", 0.1257, 0.9955, 0.8628], ["Si", 0.9315, 0.8531, 0.9404], ["O", 0.4795, 0.4891, 0.9668], ["N", 0.8581, 0.1596, 0.9616], ["O", 0.0012, 0.4942, 0.6275], ["N", 0.3423, 0.8787, 0.7246], ["N", 0.0437, 0.1437, 0.7933], ["O", 0.6554, 0.8264, 0.9683], ["N", 0.2428, 0.3281, 0.7244], ["Si", 0.3961, 0.366, 0.6997], ["N", 0.0366, 0.2673, 0.8955], ["O", 0.4899, 0.523, 0.6241], ["N", 0.1902, 0.8316, 0.9632]]}, "structure_after_r2scan": {"lattice_angstrom": [[9.228, 5.328, 0.0], [-9.228, 5.328, 0.0], [0.0, 0.0, 46.347]], "sites_fractional": [["Si", 0.9968, 0.4959, 0.5926], ["Si", 0.1575, 0.8288, 0.5926], ["Si", 0.9993, 0.0015, 0.5893], ["Si", 0.1598, 0.33, 0.5908], ["Si", 0.329, 0.6641, 0.5901], ["Si", 0.3278, 0.166, 0.5903], ["Si", 0.4946, 0.5005, 0.5897], ["Si", 0.6678, 0.8335, 0.5907], ["Si", 0.4935, 0.9986, 0.5907], ["Si", 0.6548, 0.3249, 0.5935], ["Si", 0.8284, 0.6655, 0.5905], ["Si", 0.8297, 0.1665, 0.5931], ["C", 0.162, 0.6651, 0.5781], ["C", 0.3264, 0.9971, 0.5778], ["C", 0.1646, 0.1669, 0.5761], ["C", 0.3271, 0.498, 0.577], ["C", 0.499, 0.833, 0.5784], ["C", 0.496, 0.3327, 0.5779], ["C", 0.664, 0.6662, 0.5768], ["C", 0.8311, 0.0004, 0.5778], ["C", 0.6615, 0.1642, 0.5785], ["C", 0.8269, 0.4955, 0.5803], ["C", 0.9953, 0.8311, 0.5775], ["C", 0.9954, 0.3321, 0.5772], ["Si", 0.1655, 0.6661, 0.5373], ["Si", 0.3316, 0.9992, 0.5371], ["Si", 0.1667, 0.1671, 0.5363], ["Si", 0.3314, 0.4992, 0.5367], ["Si", 0.5003, 0.8336, 0.5371], ["Si", 0.4995, 0.3329, 0.5371], ["Si", 0.6666, 0.6668, 0.5366], ["Si", 0.833, 0.0005, 0.5371], ["Si", 0.666, 0.1665, 0.5375], ["Si", 0.8317, 0.4983, 0.5379], ["Si", 0.9997, 0.8329, 0.5369], ["Si", 0.9993, 0.3332, 0.5371], ["C", 0.1667, 0.5, 0.5235], ["C", 0.3333, 0.8333, 0.5235], ["C", 0.1667, 1.0, 0.5235], ["C", 0.3333, 0.3333, 0.5235], ["C", 0.5, 0.6667, 0.5235], ["C", 0.5, 0.1667, 0.5235], ["C", 0.6667, 0.5, 0.5235], ["C", 0.8333, 0.8333, 0.5235], ["C", 0.6667, 1.0, 0.5235], ["C", 0.8333, 0.3333, 0.5235], ["C", 0.0, 0.6667, 0.5235], ["C", 0.0, 0.1667, 0.5235], ["Si", 0.1667, 0.5, 0.4826], ["Si", 0.3333, 0.8333, 0.4826], ["Si", 0.1667, 1.0, 0.4826], ["Si", 0.3333, 0.3333, 0.4826], ["Si", 0.5, 0.6667, 0.4826], ["Si", 0.5, 0.1667, 0.4826], ["Si", 0.6667, 0.5, 0.4826], ["Si", 0.8333, 0.8333, 0.4826], ["Si", 0.6667, 1.0, 0.4826], ["Si", 0.8333, 0.3333, 0.4826], ["Si", 0.0, 0.6667, 0.4826], ["Si", 0.0, 0.1667, 0.4826], ["C", 0.1667, 0.6667, 0.469], ["C", 0.3333, 0.0, 0.469], ["C", 0.1667, 0.1667, 0.469], ["C", 0.3333, 0.5, 0.469], ["C", 0.5, 0.8333, 0.469], ["C", 0.5, 0.3333, 0.469], ["C", 0.6667, 0.6667, 0.469], ["C", 0.8333, 0.0, 0.469], ["C", 0.6667, 0.1667, 0.469], ["C", 0.8333, 0.5, 0.469], ["C", 0.0, 0.8333, 0.469], ["C", 0.0, 0.3333, 0.469], ["Si", 0.1667, 0.6667, 0.4283], ["Si", 0.3333, 0.0, 0.4283], ["Si", 0.1667, 0.1667, 0.4283], ["Si", 0.3333, 0.5, 0.4283], ["Si", 0.5, 0.8333, 0.4283], ["Si", 0.5, 0.3333, 0.4283], ["Si", 0.6667, 0.6667, 0.4283], ["Si", 0.8333, 0.0, 0.4283], ["Si", 0.6667, 0.1667, 0.4283], ["Si", 0.8333, 0.5, 0.4283], ["Si", 0.0, 0.8333, 0.4283], ["Si", 0.0, 0.3333, 0.4283], ["C", 1.0, 0.5, 0.4148], ["C", 0.1667, 0.8333, 0.4148], ["C", 0.0, 0.0, 0.4148], ["C", 0.1667, 0.3333, 0.4148], ["C", 0.3333, 0.6667, 0.4148], ["C", 0.3333, 0.1667, 0.4148], ["C", 0.5, 0.5, 0.4148], ["C", 0.6667, 0.8333, 0.4148], ["C", 0.5, 1.0, 0.4148], ["C", 0.6667, 0.3333, 0.4148], ["C", 0.8333, 0.6667, 0.4148], ["C", 0.8333, 0.1667, 0.4148], ["Si", 1.0, 0.5, 0.374], ["Si", 0.1667, 0.8333, 0.374], ["Si", 0.0, 0.0, 0.374], ["Si", 0.1667, 0.3333, 0.374], ["Si", 0.3333, 0.6667, 0.374], ["Si", 0.3333, 0.1667, 0.374], ["Si", 0.5, 0.5, 0.374], ["Si", 0.6667, 0.8333, 0.374], ["Si", 0.5, 1.0, 0.374], ["Si", 0.6667, 0.3333, 0.374], ["Si", 0.8333, 0.6667, 0.374], ["Si", 0.8333, 0.1667, 0.374], ["C", 0.1667, 0.6667, 0.3604], ["C", 0.3333, 0.0, 0.3604], ["C", 0.1667, 0.1667, 0.3604], ["C", 0.3333, 0.5, 0.3604], ["C", 0.5, 0.8333, 0.3604], ["C", 0.5, 0.3333, 0.3604], ["C", 0.6667, 0.6667, 0.3604], ["C", 0.8333, 0.0, 0.3604], ["C", 0.6667, 0.1667, 0.3604], ["C", 0.8333, 0.5, 0.3604], ["C", 0.0, 0.8333, 0.3604], ["C", 0.0, 0.3333, 0.3604], ["H", 0.1667, 0.6667, 0.3373], ["H", 0.3333, 0.0, 0.3373], ["H", 0.1667, 0.1667, 0.3373], ["H", 0.3333, 0.5, 0.3373], ["H", 0.5, 0.8333, 0.3373], ["H", 0.5, 0.3333, 0.3373], ["H", 0.6667, 0.6667, 0.3373], ["H", 0.8333, 0.0, 0.3373], ["H", 0.6667, 0.1667, 0.3373], ["H", 0.8333, 0.5, 0.3373], ["H", 0.0, 0.8333, 0.3373], ["H", 0.0, 0.3333, 0.3373], ["Si", 0.0068, 0.5022, 0.0015], ["Si", 0.1713, 0.8326, 0.0004], ["Si", 0.0068, 0.9969, 0.9996], ["Si", 0.1703, 0.3333, 0.0001], ["Si", 0.3367, 0.6683, 0.002], ["Si", 0.3379, 0.1721, 0.0003], ["Si", 0.5011, 0.5002, 0.0014], ["Si", 0.6695, 0.8342, 0.0015], ["Si", 0.5042, 0.0002, 0.9996], ["Si", 0.6725, 0.3412, 0.9998], ["Si", 0.8422, 0.6715, 0.9987], ["Si", 0.8415, 0.1656, 0.9968], ["C", 0.1712, 0.6681, 0.0153], ["C", 0.3381, 0.0032, 0.0128], ["C", 0.1685, 0.1665, 0.0137], ["C", 0.3355, 0.5014, 0.0144], ["C", 0.5033, 0.8353, 0.0143], ["C", 0.5047, 0.3357, 0.0144], ["C", 0.6712, 0.6668, 0.0128], ["C", 0.8391, 0.9996, 0.0129], ["C", 0.6721, 0.1697, 0.0109], ["C", 0.8395, 0.5039, 0.0134], ["C", 0.0049, 0.8328, 0.0141], ["C", 0.0034, 0.3332, 0.0128], ["Si", 0.1672, 0.667, 0.0551], ["Si", 0.334, 0.0008, 0.054], ["Si", 0.1664, 0.1662, 0.0543], ["Si", 0.3331, 0.5001, 0.0547], ["Si", 0.5002, 0.8338, 0.0547], ["Si", 0.5007, 0.3334, 0.0546], ["Si", 0.6677, 0.6664, 0.0541], ["Si", 0.8348, 0.0003, 0.0539], ["Si", 0.6678, 0.1672, 0.0533], ["Si", 0.8344, 0.5011, 0.0542], ["Si", 0.0004, 0.8327, 0.0544], ["Si", 0.0003, 0.3327, 0.0539], ["C", 0.1667, 0.5, 0.0678], ["C", 0.3333, 0.8333, 0.0678], ["C", 0.1667, 1.0, 0.0678], ["C", 0.3333, 0.3333, 0.0678], ["C", 0.5, 0.6667, 0.0678], ["C", 0.5, 0.1667, 0.0678], ["C", 0.6667, 0.5, 0.0678], ["C", 0.8333, 0.8333, 0.0678], ["C", 0.6667, 1.0, 0.0678], ["C", 0.8333, 0.3333, 0.0678], ["C", 0.0, 0.6667, 0.0678], ["C", 0.0, 0.1667, 0.0678], ["Si", 0.1667, 0.5, 0.1087], ["Si", 0.3333, 0.8333, 0.1087], ["Si", 0.1667, 1.0, 0.1087], ["Si", 0.3333, 0.3333, 0.1087], ["Si", 0.5, 0.6667, 0.1087], ["Si", 0.5, 0.1667, 0.1087], ["Si", 0.6667, 0.5, 0.1087], ["Si", 0.8333, 0.8333, 0.1087], ["Si", 0.6667, 1.0, 0.1087], ["Si", 0.8333, 0.3333, 0.1087], ["Si", 0.0, 0.6667, 0.1087], ["Si", 0.0, 0.1667, 0.1087], ["C", 0.1667, 0.6667, 0.1223], ["C", 0.3333, 0.0, 0.1223], ["C", 0.1667, 0.1667, 0.1223], ["C", 0.3333, 0.5, 0.1223], ["C", 0.5, 0.8333, 0.1223], ["C", 0.5, 0.3333, 0.1223], ["C", 0.6667, 0.6667, 0.1223], ["C", 0.8333, 0.0, 0.1223], ["C", 0.6667, 0.1667, 0.1223], ["C", 0.8333, 0.5, 0.1223], ["C", 0.0, 0.8333, 0.1223], ["C", 0.0, 0.3333, 0.1223], ["Si", 0.1667, 0.6667, 0.163], ["Si", 0.3333, 0.0, 0.163], ["Si", 0.1667, 0.1667, 0.163], ["Si", 0.3333, 0.5, 0.163], ["Si", 0.5, 0.8333, 0.163], ["Si", 0.5, 0.3333, 0.163], ["Si", 0.6667, 0.6667, 0.163], ["Si", 0.8333, 0.0, 0.163], ["Si", 0.6667, 0.1667, 0.163], ["Si", 0.8333, 0.5, 0.163], ["Si", 0.0, 0.8333, 0.163], ["Si", 0.0, 0.3333, 0.163], ["C", 1.0, 0.5, 0.1764], ["C", 0.1667, 0.8333, 0.1764], ["C", 0.0, 0.0, 0.1764], ["C", 0.1667, 0.3333, 0.1764], ["C", 0.3333, 0.6667, 0.1764], ["C", 0.3333, 0.1667, 0.1764], ["C", 0.5, 0.5, 0.1764], ["C", 0.6667, 0.8333, 0.1764], ["C", 0.5, 1.0, 0.1764], ["C", 0.6667, 0.3333, 0.1764], ["C", 0.8333, 0.6667, 0.1764], ["C", 0.8333, 0.1667, 0.1764], ["Si", 1.0, 0.5, 0.2173], ["Si", 0.1667, 0.8333, 0.2173], ["Si", 0.0, 0.0, 0.2173], ["Si", 0.1667, 0.3333, 0.2173], ["Si", 0.3333, 0.6667, 0.2173], ["Si", 0.3333, 0.1667, 0.2173], ["Si", 0.5, 0.5, 0.2173], ["Si", 0.6667, 0.8333, 0.2173], ["Si", 0.5, 1.0, 0.2173], ["Si", 0.6667, 0.3333, 0.2173], ["Si", 0.8333, 0.6667, 0.2173], ["Si", 0.8333, 0.1667, 0.2173], ["C", 0.1667, 0.6667, 0.2309], ["C", 0.3333, 0.0, 0.2309], ["C", 0.1667, 0.1667, 0.2309], ["C", 0.3333, 0.5, 0.2309], ["C", 0.5, 0.8333, 0.2309], ["C", 0.5, 0.3333, 0.2309], ["C", 0.6667, 0.6667, 0.2309], ["C", 0.8333, 0.0, 0.2309], ["C", 0.6667, 0.1667, 0.2309], ["C", 0.8333, 0.5, 0.2309], ["C", 0.0, 0.8333, 0.2309], ["C", 0.0, 0.3333, 0.2309], ["H", 0.1667, 0.6667, 0.254], ["H", 0.3333, 0.0, 0.254], ["H", 0.1667, 0.1667, 0.254], ["H", 0.3333, 0.5, 0.254], ["H", 0.5, 0.8333, 0.254], ["H", 0.5, 0.3333, 0.254], ["H", 0.6667, 0.6667, 0.254], ["H", 0.8333, 0.0, 0.254], ["H", 0.6667, 0.1667, 0.254], ["H", 0.8333, 0.5, 0.254], ["H", 0.0, 0.8333, 0.254], ["H", 0.0, 0.3333, 0.254], ["N", 0.1468, 0.8145, 0.6305], ["Ti", 0.4536, 0.154, 0.6501], ["N", 0.7854, 0.7442, 0.8354], ["O", 0.0087, 0.5158, 0.8723], ["O", 0.2643, 0.1131, 0.8066], ["O", 0.5369, 0.0673, 0.7604], ["O", 0.2361, 0.0624, 0.745], ["O", 0.6119, 0.2896, 0.6286], ["N", 0.6149, 0.6768, 0.7753], ["O", 0.4924, 0.9833, 0.9634], ["O", 0.4051, 0.7369, 0.678], ["N", 0.32, 0.0115, 0.9099], ["N", 0.0872, 0.8678, 0.703], ["Si", 0.3373, 0.3371, 0.9512], ["O", 0.4255, 0.7902, 0.7762], ["Ti", 0.4358, 0.6167, 0.8527], ["O", 0.9766, 0.0666, 0.7219], ["O", 0.6828, 0.8289, 0.6269], ["Si", 0.2793, 0.7133, 0.7011], ["O", 0.64, 0.6529, 0.6682], ["N", 0.3611, 0.3863, 0.9156], ["Ti", 0.2225, 0.3452, 0.8853], ["O", 0.4398, 0.5901, 0.7355], ["O", 0.4662, 0.9925, 0.6264], ["Ti", 0.9829, 0.3201, 0.6467], ["Ti", 0.8973, 0.151, 0.8094], ["Si", 0.1534, 0.1605, 0.6394], ["O", 0.9969, 0.2994, 0.8368], ["O", 0.6054, 0.8758, 0.7354], ["N", 0.8915, 0.0458, 0.85], ["O", 0.5671, 0.4482, 0.7087], ["Si", 0.9281, 0.2058, 0.8664], ["Si", 0.6046, 0.1489, 0.7915], ["O", 0.5616, 0.2695, 0.8013], ["Si", 0.2631, 0.4739, 0.7323], ["O", 0.3652, 0.979, 0.6735], ["O", 0.3968, 0.2015, 0.6898], ["Ti", 0.7908, 0.7952, 0.7926], ["O", 0.3713, 0.6307, 0.8163], ["Si", 0.7689, 0.7694, 0.6461], ["N", 0.3418, 0.1865, 0.9629], ["Ti", 0.1289, 0.0989, 0.8366], ["O", 0.5286, 0.5031, 0.8278], ["Si", 0.1702, 0.6242, 0.8848], ["O", 0.5039, 0.6873, 0.9189], ["O", 0.0049, 0.284, 0.6869], ["Ti", 0.4198, 0.2988, 0.8168], ["Si", 0.5196, 0.5491, 0.9119], ["N", 0.5687, 0.8152, 0.852], ["Ti", 0.5244, 0.8552, 0.8126], ["O", 0.1343, 0.138, 0.6741], ["Ti", 0.8592, 0.0874, 0.9265], ["O", 0.1782, 0.636, 0.9194], ["O", 0.024, 0.974, 0.9649], ["Ti", 0.9443, 0.8818, 0.7251], ["O", 0.7767, 0.2102, 0.7918], ["O", 0.8411, 0.4626, 0.9195], ["O", 0.66, 0.9927, 0.9169], ["O", 0.1593, 0.7038, 0.6775], ["Si", 0.1737, 0.6649, 0.9529], ["O", 0.0329, 0.5237, 0.9664], ["O", 0.7918, 0.226, 0.8768], ["O", 0.0194, 0.0153, 0.6243], ["Ti", 0.2798, 0.993, 0.711], ["Si", 0.6723, 0.5772, 0.8493], ["N", 0.1468, 0.3088, 0.6278], ["Si", 0.7023, 0.5962, 0.696], ["O", 0.9017, 0.8545, 0.6681], ["O", 0.9286, 0.8484, 0.7649], ["N", 0.8353, 0.1757, 0.6295], ["O", 0.6543, 0.5355, 0.9221], ["O", 0.3359, 0.6739, 0.6259], ["Si", 0.0795, 0.2002, 0.7004], ["N", 0.2709, 0.5463, 0.8748], ["O", 0.3269, 0.6759, 0.9659], ["Ti", 0.3099, 0.8209, 0.647], ["O", 0.5679, 0.5786, 0.8766], ["Si", 0.1726, 0.9016, 0.8902], ["O", 0.2216, 0.4726, 0.766], ["N", 0.273, 0.2751, 0.8497], ["N", 0.3114, 0.1623, 0.6284], ["O", 0.8418, 0.5904, 0.6837], ["Ti", 0.4372, 0.5945, 0.6538], ["Si", 0.7623, 0.514, 0.9431], ["Ti", 0.545, 0.8506, 0.9397], ["O", 0.1942, 0.5527, 0.7148], ["N", 0.743, 0.7285, 0.7204], ["Si", 0.6096, 0.7261, 0.7399], ["O", 0.6824, 0.3774, 0.965], ["Si", 0.4756, 0.9014, 0.7486], ["O", 0.827, 0.6812, 0.6264], ["Ti", 0.2045, 0.1736, 0.7706], ["O", 0.7262, 0.4674, 0.8578], ["N", 0.3572, 0.446, 0.6761], ["Ti", 0.8265, 0.4112, 0.8824], ["Ti", 0.3344, 0.014, 0.9472], ["O", 0.8563, 0.9103, 0.9235], ["O", 0.1936, 0.3338, 0.9649], ["N", 0.7308, 0.9302, 0.8056], ["Ti", 0.4027, 0.5606, 0.7829], ["O", 0.2041, 0.7819, 0.8737], ["N", 0.8561, 0.6795, 0.9604], ["Ti", 0.0099, 0.7505, 0.6669], ["O", 0.5241, 0.0212, 0.8161], ["O", 0.0329, 0.8234, 0.913], ["Si", 0.7477, 0.8817, 0.8426], ["O", 0.3677, 0.3611, 0.7838], ["O", 0.1297, 0.9739, 0.8632], ["Si", 0.9441, 0.8443, 0.9402], ["O", 0.4769, 0.481, 0.9663], ["N", 0.8616, 0.1569, 0.9608], ["O", 0.0028, 0.4869, 0.6278], ["N", 0.3382, 0.8541, 0.725], ["N", 0.0439, 0.1304, 0.7933], ["O", 0.6532, 0.8309, 0.9665], ["N", 0.2407, 0.3064, 0.723], ["Si", 0.3952, 0.3492, 0.6987], ["N", 0.0322, 0.2325, 0.8963], ["O", 0.4908, 0.516, 0.624], ["N", 0.1848, 0.8233, 0.9633]]}, "definitions": "The barrier for holes is the channel's valence edge less the insulator's, and that for electrons is the insulator's conduction edge less the channel's. By our own rule, the glass's valence edge passes over one filled level for every 20 anions, which in oxides usually puts it 0.2 to 0.7 eV under the highest, and with nitrogen can put it further. Its conduction edge passes over up to as many empty levels that are spread over fewer than ten atoms.", "run_times": ["r²SCAN and HSE06 on the channel's crystal (8 atoms): 8 s on 16 vCPUs (Intel Xeon).", "melt, quench and vibrations of the glass with PET-MAD, 6 runs (115 atoms): 1,496 to 3,101 s each on 4 vCPUs (AMD EPYC).", "r²SCAN relaxation of the glass in the DFT code, 6 runs (115 atoms): 349 to 1,073 s each on 16 vCPUs (Intel Xeon).", "levels of the glass in the DFT code, once with HSE06 and twice with dielectric-dependent PBE0, 6 runs (115 atoms): 582 to 804 s each on 16 vCPUs (Intel Xeon).", "melt and quench of the insulator on the channel with PET-MAD, 10 runs (288 atoms): 1,147 to 1,792 s each on 16 vCPUs (AMD EPYC).", "r²SCAN relaxation of the stack in the DFT code, 10 runs (384 atoms): 195 to 836 s each on 16 vCPUs (Intel Xeon)."]}